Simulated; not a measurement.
{"material": "amorphous GeO₂ on GaN", "family": "amorphous insulators on GaN and silicon carbide", "design": {"channel": "GaN", "host": "Ge", "guest": null, "share": 0.3, "nitrogen": 0}, "what": "one periodic stack of amorphous GeO₂ and GaN(0001), with two interfaces", "formula": "Ga120Ge40H18N120O89", "method": "Quenched from the melt with the learned potential PET-MAD, and partly relaxed in r²SCAN with the channel's inner planes held. The barriers use this stack's line-up, HSE06 edges for the channel, and dielectric-dependent PBE0 edges for the vibrating glass. The channel is two mirrored halves, whose backs are capped with hydrogen and face each other across a gap.", "check_against_measurements": {"summary": "Barriers for holes were compared with 18 photoemission values from three groups, mostly of simple oxides on GaN. A change of insulator within one group's values was 0.63 eV off, against 1.03 eV for predicting no change, but among the metal oxides alone it was hardly better than predicting no change. Barriers for electrons failed the same check (1.6 eV off, no better than no change), and oxynitrides, the interface's own dipole and the other properties are unchecked.", "properties": {"barrier for holes": {"bar": "missed, with an error in a change of 0.63 eV, where 0.5 was allowed and predicting no change gives 1.03", "least_change_taken_as_resolved": "0.65 eV"}}, "failed": {"barrier for electrons": "an error in a change of 1.63 eV, against a bar of 0.50 and 1.60 for predicting no change"}}, "known_limit": "Against 12 measured cases on GaN and SiC, ten of this method's conduction edges were within about 0.8 eV, as often high as low. MgO's was about 3 eV too low, and that of an oxide of Al and Ti 1.5 eV too high. So a change in the barrier for electrons between insulators was no better than predicting none.", "caveats": ["By our own rule, a cell is partly crystallised if its cations' strongest Bragg peak is over half a perfect crystal's. Glassy ones have 0.15 to 0.4 of it, and some lie between.", "The hybrid's gaps of these glasses can miss those of real films by about 2 eV either way. Silica's is 9.9 eV against a measured 8.9 (Afanas'ev and Stesmans, 2000), and MgO's barriers on GaN are 2.3 eV for holes and 0.1 for electrons, against a measured 1.2 and 2.8 (Supardan and colleagues, 2019)."], "quench_ps": 13.8, "partly_crystallised": false, "strongest_bragg_peak_of_the_cations": 0.214, "barriers_ev": {"electrons": 1.164, "holes": 2.327}, "r2scan_gap_at_one_k_point_ev": 2.237, "largest_force_left_ev_angstrom": 0.063, "structure_from_learned_potential": {"lattice_angstrom": [[9.567, 5.524, 0.0], [-9.567, 5.524, 0.0], [0.0, 0.0, 49.56]], "sites_fractional": [["Ga", 0.0042, 0.4969, 0.5676], ["Ga", 0.1714, 0.8319, 0.5648], ["Ga", 0.9936, 0.9863, 0.5656], ["Ga", 0.1612, 0.3271, 0.5675], ["Ga", 0.3336, 0.6634, 0.5666], ["Ga", 0.3393, 0.1668, 0.5643], ["Ga", 0.5004, 0.4973, 0.5634], ["Ga", 0.6743, 0.8338, 0.5675], ["Ga", 0.4995, 0.9987, 0.5662], ["Ga", 0.678, 0.3361, 0.566], ["Ga", 0.8358, 0.6667, 0.5669], ["Ga", 0.8277, 0.1592, 0.5655], ["N", 0.1703, 0.6641, 0.5533], ["N", 0.3361, 0.0007, 0.5521], ["N", 0.1651, 0.1596, 0.5551], ["N", 0.3297, 0.4937, 0.5532], ["N", 0.5038, 0.8314, 0.5548], ["N", 0.5061, 0.3338, 0.5532], ["N", 0.6664, 0.6658, 0.5532], ["N", 0.8343, 0.9972, 0.5522], ["N", 0.6642, 0.1634, 0.5519], ["N", 0.8425, 0.5011, 0.5527], ["N", 0.0043, 0.8273, 0.552], ["N", 0.9966, 0.3269, 0.5535], ["Ga", 0.1665, 0.6656, 0.5141], ["Ga", 0.334, 0.9998, 0.5133], ["Ga", 0.1658, 0.1657, 0.5144], ["Ga", 0.332, 0.4992, 0.5138], ["Ga", 0.501, 0.8333, 0.5146], ["Ga", 0.5018, 0.3334, 0.5135], ["Ga", 0.6676, 0.6677, 0.5138], ["Ga", 0.8329, 0.9997, 0.5135], ["Ga", 0.6663, 0.1662, 0.5135], ["Ga", 0.8352, 0.5002, 0.5141], ["Ga", 0.0003, 0.832, 0.5134], ["Ga", 0.9991, 0.3328, 0.5143], ["N", 0.0, 0.5, 0.5008], ["N", 0.1667, 0.8333, 0.5008], ["N", 0.0, 0.0, 0.5008], ["N", 0.1667, 0.3333, 0.5008], ["N", 0.3333, 0.6667, 0.5008], ["N", 0.3333, 0.1667, 0.5008], ["N", 0.5, 0.5, 0.5008], ["N", 0.6667, 0.8333, 0.5008], ["N", 0.5, 0.0, 0.5008], ["N", 0.6667, 0.3333, 0.5008], ["N", 0.8333, 0.6667, 0.5008], ["N", 0.8333, 0.1667, 0.5008], ["Ga", 0.0, 0.5, 0.4613], ["Ga", 0.1667, 0.8333, 0.4613], ["Ga", 0.0, 0.0, 0.4613], ["Ga", 0.1667, 0.3333, 0.4613], ["Ga", 0.3333, 0.6667, 0.4613], ["Ga", 0.3333, 0.1667, 0.4613], ["Ga", 0.5, 0.5, 0.4613], ["Ga", 0.6667, 0.8333, 0.4613], ["Ga", 0.5, 0.0, 0.4613], ["Ga", 0.6667, 0.3333, 0.4613], ["Ga", 0.8333, 0.6667, 0.4613], ["Ga", 0.8333, 0.1667, 0.4613], ["N", 0.1667, 0.6667, 0.4484], ["N", 0.3333, 1.0, 0.4484], ["N", 0.1667, 0.1667, 0.4484], ["N", 0.3333, 0.5, 0.4484], ["N", 0.5, 0.8333, 0.4484], ["N", 0.5, 0.3333, 0.4484], ["N", 0.6667, 0.6667, 0.4484], ["N", 0.8333, 1.0, 0.4484], ["N", 0.6667, 0.1667, 0.4484], ["N", 0.8333, 0.5, 0.4484], ["N", 0.0, 0.8333, 0.4484], ["N", 1.0, 0.3333, 0.4484], ["Ga", 0.1667, 0.6667, 0.4089], ["Ga", 0.3333, 1.0, 0.4089], ["Ga", 0.1667, 0.1667, 0.4089], ["Ga", 0.3333, 0.5, 0.4089], ["Ga", 0.5, 0.8333, 0.4089], ["Ga", 0.5, 0.3333, 0.4089], ["Ga", 0.6667, 0.6667, 0.4089], ["Ga", 0.8333, 1.0, 0.4089], ["Ga", 0.6667, 0.1667, 0.4089], ["Ga", 0.8333, 0.5, 0.4089], ["Ga", 0.0, 0.8333, 0.4089], ["Ga", 1.0, 0.3333, 0.4089], ["N", 0.0, 0.5, 0.396], ["N", 0.1667, 0.8333, 0.396], ["N", 0.0, 0.0, 0.396], ["N", 0.1667, 0.3333, 0.396], ["N", 0.3333, 0.6667, 0.396], ["N", 0.3333, 0.1667, 0.396], ["N", 0.5, 0.5, 0.396], ["N", 0.6667, 0.8333, 0.396], ["N", 0.5, 0.0, 0.396], ["N", 0.6667, 0.3333, 0.396], ["N", 0.8333, 0.6667, 0.396], ["N", 0.8333, 0.1667, 0.396], ["Ga", 0.0, 0.5, 0.3565], ["Ga", 0.1667, 0.8333, 0.3565], ["Ga", 0.0, 0.0, 0.3565], ["Ga", 0.1667, 0.3333, 0.3565], ["Ga", 0.3333, 0.6667, 0.3565], ["Ga", 0.3333, 0.1667, 0.3565], ["Ga", 0.5, 0.5, 0.3565], ["Ga", 0.6667, 0.8333, 0.3565], ["Ga", 0.5, 0.0, 0.3565], ["Ga", 0.6667, 0.3333, 0.3565], ["Ga", 0.8333, 0.6667, 0.3565], ["Ga", 0.8333, 0.1667, 0.3565], ["N", 0.1667, 0.6667, 0.3436], ["N", 0.3333, 1.0, 0.3436], ["N", 0.1667, 0.1667, 0.3436], ["N", 0.3333, 0.5, 0.3436], ["N", 0.5, 0.8333, 0.3436], ["N", 0.5, 0.3333, 0.3436], ["N", 0.6667, 0.6667, 0.3436], ["N", 0.8333, 1.0, 0.3436], ["N", 0.6667, 0.1667, 0.3436], ["N", 0.8333, 0.5, 0.3436], ["N", 0.0, 0.8333, 0.3436], ["N", 1.0, 0.3333, 0.3436], ["H", 0.3333, 1.0, 0.323], ["H", 0.1667, 0.1667, 0.323], ["H", 0.3333, 0.5, 0.323], ["H", 0.5, 0.8333, 0.323], ["H", 0.6667, 0.6667, 0.323], ["H", 0.6667, 0.1667, 0.323], ["H", 0.8333, 0.5, 0.323], ["H", 0.0, 0.8333, 0.323], ["H", 1.0, 0.3333, 0.323], ["Ga", 0.0013, 0.5027, 0.9999], ["Ga", 0.1729, 0.8381, 0.9986], ["Ga", 0.0034, 0.0097, 0.0], ["Ga", 0.1692, 0.3343, 0.0014], ["Ga", 0.3343, 0.6686, 0.0011], ["Ga", 0.3389, 0.172, 0.0004], ["Ga", 0.5029, 0.5017, 0.9983], ["Ga", 0.6704, 0.8361, 0.9996], ["Ga", 0.5045, 0.0106, 0.9979], ["Ga", 0.6751, 0.3455, 0.9975], ["Ga", 0.85, 0.6719, 0.0011], ["Ga", 0.835, 0.1696, 0.0063], ["N", 0.1676, 0.6694, 0.0129], ["N", 0.3397, 0.007, 0.0131], ["N", 0.1713, 0.1708, 0.0136], ["N", 0.3376, 0.5028, 0.0127], ["N", 0.5024, 0.8391, 0.0113], ["N", 0.507, 0.3402, 0.0124], ["N", 0.6741, 0.6684, 0.0112], ["N", 0.8323, 0.0008, 0.014], ["N", 0.6713, 0.1766, 0.0131], ["N", 0.8384, 0.5011, 0.0144], ["N", 0.0104, 0.8467, 0.0127], ["N", 0.0036, 0.3347, 0.0142], ["Ga", 0.1661, 0.6672, 0.0522], ["Ga", 0.3341, 0.0009, 0.052], ["Ga", 0.1675, 0.1668, 0.0526], ["Ga", 0.3345, 0.5003, 0.0523], ["Ga", 0.5005, 0.835, 0.0516], ["Ga", 0.5016, 0.3347, 0.0517], ["Ga", 0.6676, 0.6661, 0.0516], ["Ga", 0.8333, 0.9988, 0.0533], ["Ga", 0.6655, 0.1684, 0.0526], ["Ga", 0.8334, 0.499, 0.0527], ["Ga", 0.0022, 0.8354, 0.0521], ["Ga", 0.0015, 0.3349, 0.0533], ["N", 0.0, 0.5, 0.0653], ["N", 0.1667, 0.8333, 0.0653], ["N", 0.0, 0.0, 0.0653], ["N", 0.1667, 0.3333, 0.0653], ["N", 0.3333, 0.6667, 0.0653], ["N", 0.3333, 0.1667, 0.0653], ["N", 0.5, 0.5, 0.0653], ["N", 0.6667, 0.8333, 0.0653], ["N", 0.5, 0.0, 0.0653], ["N", 0.6667, 0.3333, 0.0653], ["N", 0.8333, 0.6667, 0.0653], ["N", 0.8333, 0.1667, 0.0653], ["Ga", 0.0, 0.5, 0.1048], ["Ga", 0.1667, 0.8333, 0.1048], ["Ga", 0.0, 0.0, 0.1048], ["Ga", 0.1667, 0.3333, 0.1048], ["Ga", 0.3333, 0.6667, 0.1048], ["Ga", 0.3333, 0.1667, 0.1048], ["Ga", 0.5, 0.5, 0.1048], ["Ga", 0.6667, 0.8333, 0.1048], ["Ga", 0.5, 0.0, 0.1048], ["Ga", 0.6667, 0.3333, 0.1048], ["Ga", 0.8333, 0.6667, 0.1048], ["Ga", 0.8333, 0.1667, 0.1048], ["N", 0.1667, 0.6667, 0.1177], ["N", 0.3333, 1.0, 0.1177], ["N", 0.1667, 0.1667, 0.1177], ["N", 0.3333, 0.5, 0.1177], ["N", 0.5, 0.8333, 0.1177], ["N", 0.5, 0.3333, 0.1177], ["N", 0.6667, 0.6667, 0.1177], ["N", 0.8333, 1.0, 0.1177], ["N", 0.6667, 0.1667, 0.1177], ["N", 0.8333, 0.5, 0.1177], ["N", 0.0, 0.8333, 0.1177], ["N", 1.0, 0.3333, 0.1177], ["Ga", 0.1667, 0.6667, 0.1572], ["Ga", 0.3333, 1.0, 0.1572], ["Ga", 0.1667, 0.1667, 0.1572], ["Ga", 0.3333, 0.5, 0.1572], ["Ga", 0.5, 0.8333, 0.1572], ["Ga", 0.5, 0.3333, 0.1572], ["Ga", 0.6667, 0.6667, 0.1572], ["Ga", 0.8333, 1.0, 0.1572], ["Ga", 0.6667, 0.1667, 0.1572], ["Ga", 0.8333, 0.5, 0.1572], ["Ga", 0.0, 0.8333, 0.1572], ["Ga", 1.0, 0.3333, 0.1572], ["N", 0.0, 0.5, 0.1701], ["N", 0.1667, 0.8333, 0.1701], ["N", 0.0, 0.0, 0.1701], ["N", 0.1667, 0.3333, 0.1701], ["N", 0.3333, 0.6667, 0.1701], ["N", 0.3333, 0.1667, 0.1701], ["N", 0.5, 0.5, 0.1701], ["N", 0.6667, 0.8333, 0.1701], ["N", 0.5, 0.0, 0.1701], ["N", 0.6667, 0.3333, 0.1701], ["N", 0.8333, 0.6667, 0.1701], ["N", 0.8333, 0.1667, 0.1701], ["Ga", 0.0, 0.5, 0.2096], ["Ga", 0.1667, 0.8333, 0.2096], ["Ga", 0.0, 0.0, 0.2096], ["Ga", 0.1667, 0.3333, 0.2096], ["Ga", 0.3333, 0.6667, 0.2096], ["Ga", 0.3333, 0.1667, 0.2096], ["Ga", 0.5, 0.5, 0.2096], ["Ga", 0.6667, 0.8333, 0.2096], ["Ga", 0.5, 0.0, 0.2096], ["Ga", 0.6667, 0.3333, 0.2096], ["Ga", 0.8333, 0.6667, 0.2096], ["Ga", 0.8333, 0.1667, 0.2096], ["N", 0.1667, 0.6667, 0.2225], ["N", 0.3333, 1.0, 0.2225], ["N", 0.1667, 0.1667, 0.2225], ["N", 0.3333, 0.5, 0.2225], ["N", 0.5, 0.8333, 0.2225], ["N", 0.5, 0.3333, 0.2225], ["N", 0.6667, 0.6667, 0.2225], ["N", 0.8333, 1.0, 0.2225], ["N", 0.6667, 0.1667, 0.2225], ["N", 0.8333, 0.5, 0.2225], ["N", 0.0, 0.8333, 0.2225], ["N", 1.0, 0.3333, 0.2225], ["H", 0.3333, 1.0, 0.2431], ["H", 0.1667, 0.1667, 0.2431], ["H", 0.3333, 0.5, 0.2431], ["H", 0.5, 0.8333, 0.2431], ["H", 0.6667, 0.6667, 0.2431], ["H", 0.6667, 0.1667, 0.2431], ["H", 0.8333, 0.5, 0.2431], ["H", 0.0, 0.8333, 0.2431], ["H", 1.0, 0.3333, 0.2431], ["Ge", 0.2357, 0.3451, 0.6687], ["O", 0.1403, 0.3102, 0.6042], ["Ge", 0.1861, 0.7141, 0.8422], ["O", 0.401, 0.7905, 0.7473], ["O", 0.0918, 0.9454, 0.6793], ["Ge", 0.468, 0.6296, 0.6186], ["O", 0.632, 0.7776, 0.609], ["Ge", 0.4753, 0.9427, 0.8176], ["O", 0.3836, 0.1577, 0.6943], ["O", 0.1397, 0.6549, 0.8753], ["O", 0.5732, 0.0868, 0.9645], ["Ge", 0.9624, 0.5398, 0.8847], ["O", 0.3252, 0.3806, 0.7001], ["O", 0.2593, 0.8794, 0.965], ["O", 0.2438, 0.517, 0.7566], ["Ge", 0.68, 0.2406, 0.8231], ["O", 0.2668, 0.8738, 0.707], ["O", 0.5318, 0.3617, 0.7337], ["O", 0.3389, 0.9854, 0.6515], ["O", 0.2434, 0.1652, 0.7417], ["O", 0.2368, 0.4601, 0.9195], ["O", 0.3144, 0.2757, 0.6477], ["Ge", 0.0793, 0.3728, 0.7583], ["O", 0.8427, 0.0864, 0.8765], ["Ge", 0.851, 0.214, 0.8984], ["O", 0.8269, 0.2153, 0.8264], ["O", 0.8079, 0.325, 0.6955], ["O", 0.2001, 0.8511, 0.601], ["Ge", 0.2662, 0.9888, 0.6829], ["O", 0.8409, 0.0888, 0.6976], ["Ge", 0.8031, 0.8282, 0.6247], ["Ge", 0.7887, 0.5608, 0.8338], ["Ge", 0.4054, 0.496, 0.9263], ["O", 0.9605, 0.234, 0.9259], ["O", 0.3768, 0.1796, 0.6033], ["O", 0.5943, 0.3983, 0.6421], ["Ge", 0.3442, 0.2014, 0.9309], ["O", 0.6835, 0.1578, 0.9105], ["O", 0.1281, 0.0234, 0.6253], ["Ge", 0.147, 0.4969, 0.9458], ["O", 0.8856, 0.6098, 0.8635], ["O", 0.1042, 0.5666, 0.821], ["O", 0.555, 0.088, 0.8396], ["O", 0.1181, 0.7468, 0.7769], ["Ge", 0.0796, 0.4, 0.6241], ["Ge", 0.85, 0.2264, 0.7168], ["O", 0.6808, 0.8369, 0.7286], ["O", 0.4116, 0.1035, 0.9179], ["O", 0.6957, 0.307, 0.6018], ["O", 0.7702, 0.0941, 0.6001], ["O", 0.1495, 0.6409, 0.9269], ["O", 0.7642, 0.6618, 0.9317], ["O", 0.7894, 0.6945, 0.6453], ["O", 0.0375, 0.5026, 0.6041], ["O", 0.8815, 0.5067, 0.9163], ["Ge", 0.4185, 0.922, 0.7255], ["O", 0.0833, 0.1867, 0.6732], ["O", 0.4444, 0.8794, 0.9244], ["O", 0.1694, 0.1458, 0.9214], ["O", 0.1235, 0.0112, 0.7906], ["Ge", 0.3871, 0.6321, 0.7378], ["O", 0.3473, 0.2197, 0.9653], ["O", 0.026, 0.3268, 0.725], ["Ge", 0.5339, 0.6507, 0.6824], ["O", 0.7805, 0.6589, 0.7448], ["Ge", 0.0523, 0.0389, 0.6552], ["Ge", 0.2752, 0.9991, 0.6202], ["O", 0.4879, 0.014, 0.6037], ["O", 0.6482, 0.2556, 0.7889], ["O", 0.4376, 0.3671, 0.9152], ["Ge", 0.6423, 0.7023, 0.9431], ["O", 0.4679, 0.0678, 0.7463], ["O", 0.1268, 0.8286, 0.8313], ["O", 0.2039, 0.4664, 0.6519], ["O", 0.4987, 0.5437, 0.9606], ["O", 0.9045, 0.988, 0.8283], ["O", 0.6785, 0.3803, 0.8391], ["O", 0.865, 0.4904, 0.6509], ["O", 0.6226, 0.5756, 0.6968], ["O", 0.6838, 0.8443, 0.9627], ["O", 0.0732, 0.2303, 0.7754], ["O", 0.9777, 0.0512, 0.9655], ["O", 0.5538, 0.9772, 0.7021], ["Ge", 0.3677, 0.2647, 0.7178], ["O", 0.1628, 0.3414, 0.9636], ["Ge", 0.7955, 0.8239, 0.7518], ["O", 0.6592, 0.1689, 0.6497], ["O", 0.9956, 0.4506, 0.9644], ["Ge", 0.6143, 0.5436, 0.7317], ["Ge", 0.6562, 0.1428, 0.6147], ["O", 0.3672, 0.7919, 0.8365], ["Ge", 0.1814, 0.8955, 0.7983], ["O", 0.9243, 0.3667, 0.8789], ["Ge", 0.0675, 0.1833, 0.9428], ["Ge", 0.8078, 0.0635, 0.8419], ["Ge", 0.6854, 0.9353, 0.7003], ["Ge", 0.0198, 0.5814, 0.7922], ["O", 0.758, 0.5694, 0.5981], ["O", 0.3067, 0.6463, 0.9634], ["O", 0.6948, 0.4096, 0.9624], ["O", 0.4727, 0.5728, 0.6509], ["Ge", 0.4429, 0.3349, 0.624], ["O", 0.6494, 0.8973, 0.8344], ["O", 0.9347, 0.2854, 0.6437], ["O", 0.5919, 0.9803, 0.7896], ["O", 0.8796, 0.8604, 0.593], ["O", 0.4621, 0.4757, 0.6023], ["O", 0.9414, 0.6734, 0.9695], ["Ge", 0.6114, 0.1148, 0.7675], ["Ge", 0.7607, 0.533, 0.6317], ["Ge", 0.2911, 0.7802, 0.9423], ["O", 0.5051, 0.5853, 0.7504], ["O", 0.7118, 0.6672, 0.8327], ["Ge", 0.8148, 0.318, 0.6602], ["O", 0.7582, 0.1586, 0.747], ["O", 0.9745, 0.4328, 0.7731], ["Ge", 0.8276, 0.5545, 0.9453], ["O", 0.8788, 0.9741, 0.6453], ["O", 0.3403, 0.6497, 0.6041], ["O", 0.4004, 0.6493, 0.7021], ["O", 0.6451, 0.8237, 0.6727], ["O", 0.3617, 0.9839, 0.7989], ["Ge", 0.1005, 0.0964, 0.7632], ["O", 0.7328, 0.8157, 0.7841], ["Ge", 0.7521, 0.8285, 0.8188], ["O", 0.958, 0.9677, 0.7451], ["O", 0.8659, 0.5784, 0.8023], ["O", 0.5264, 0.6655, 0.9158], ["Ge", 0.5361, 0.0625, 0.9303]]}, "structure_after_r2scan": {"lattice_angstrom": [[9.567, 5.524, 0.0], [-9.567, 5.524, 0.0], [0.0, 0.0, 49.56]], "sites_fractional": [["Ga", 0.0006, 0.497, 0.5673], ["Ga", 0.1671, 0.8323, 0.5651], ["Ga", 0.9874, 0.9844, 0.5659], ["Ga", 0.1573, 0.3269, 0.5678], ["Ga", 0.3306, 0.6631, 0.5662], ["Ga", 0.3345, 0.1636, 0.565], ["Ga", 0.4967, 0.4959, 0.5642], ["Ga", 0.6715, 0.833, 0.5671], ["Ga", 0.4973, 0.9974, 0.5659], ["Ga", 0.674, 0.3348, 0.5665], ["Ga", 0.829, 0.6633, 0.5669], ["Ga", 0.8249, 0.1592, 0.5654], ["N", 0.1673, 0.6653, 0.5535], ["N", 0.3326, 0.9991, 0.5523], ["N", 0.1612, 0.1584, 0.5557], ["N", 0.3268, 0.4929, 0.5533], ["N", 0.501, 0.8301, 0.5544], ["N", 0.5011, 0.3314, 0.5539], ["N", 0.6617, 0.6638, 0.5531], ["N", 0.8312, 0.9975, 0.5519], ["N", 0.6619, 0.1635, 0.5518], ["N", 0.838, 0.4997, 0.5528], ["N", 0.9983, 0.8257, 0.5525], ["N", 0.9941, 0.3276, 0.5534], ["Ga", 0.1662, 0.666, 0.5141], ["Ga", 0.3337, 0.9998, 0.5134], ["Ga", 0.1652, 0.1656, 0.5146], ["Ga", 0.3317, 0.499, 0.5139], ["Ga", 0.5008, 0.8332, 0.5144], ["Ga", 0.5012, 0.3331, 0.5138], ["Ga", 0.6667, 0.6672, 0.5138], ["Ga", 0.8327, 1.0, 0.5133], ["Ga", 0.6662, 0.1664, 0.5135], ["Ga", 0.8346, 0.5, 0.5141], ["Ga", 0.9995, 0.8318, 0.5136], ["Ga", 0.9987, 0.3328, 0.5142], ["N", 0.0, 0.5, 0.5008], ["N", 0.1667, 0.8333, 0.5008], ["N", 0.0, 0.0, 0.5008], ["N", 0.1667, 0.3333, 0.5008], ["N", 0.3333, 0.6667, 0.5008], ["N", 0.3333, 0.1667, 0.5008], ["N", 0.5, 0.5, 0.5008], ["N", 0.6667, 0.8333, 0.5008], ["N", 0.5, 0.0, 0.5008], ["N", 0.6667, 0.3333, 0.5008], ["N", 0.8333, 0.6667, 0.5008], ["N", 0.8333, 0.1667, 0.5008], ["Ga", 0.0, 0.5, 0.4613], ["Ga", 0.1667, 0.8333, 0.4613], ["Ga", 0.0, 0.0, 0.4613], ["Ga", 0.1667, 0.3333, 0.4613], ["Ga", 0.3333, 0.6667, 0.4613], ["Ga", 0.3333, 0.1667, 0.4613], ["Ga", 0.5, 0.5, 0.4613], ["Ga", 0.6667, 0.8333, 0.4613], ["Ga", 0.5, 0.0, 0.4613], ["Ga", 0.6667, 0.3333, 0.4613], ["Ga", 0.8333, 0.6667, 0.4613], ["Ga", 0.8333, 0.1667, 0.4613], ["N", 0.1667, 0.6667, 0.4484], ["N", 0.3333, 1.0, 0.4484], ["N", 0.1667, 0.1667, 0.4484], ["N", 0.3333, 0.5, 0.4484], ["N", 0.5, 0.8333, 0.4484], ["N", 0.5, 0.3333, 0.4484], ["N", 0.6667, 0.6667, 0.4484], ["N", 0.8333, 1.0, 0.4484], ["N", 0.6667, 0.1667, 0.4484], ["N", 0.8333, 0.5, 0.4484], ["N", 0.0, 0.8333, 0.4484], ["N", 1.0, 0.3333, 0.4484], ["Ga", 0.1667, 0.6667, 0.4089], ["Ga", 0.3333, 1.0, 0.4089], ["Ga", 0.1667, 0.1667, 0.4089], ["Ga", 0.3333, 0.5, 0.4089], ["Ga", 0.5, 0.8333, 0.4089], ["Ga", 0.5, 0.3333, 0.4089], ["Ga", 0.6667, 0.6667, 0.4089], ["Ga", 0.8333, 1.0, 0.4089], ["Ga", 0.6667, 0.1667, 0.4089], ["Ga", 0.8333, 0.5, 0.4089], ["Ga", 0.0, 0.8333, 0.4089], ["Ga", 1.0, 0.3333, 0.4089], ["N", 0.0, 0.5, 0.396], ["N", 0.1667, 0.8333, 0.396], ["N", 0.0, 0.0, 0.396], ["N", 0.1667, 0.3333, 0.396], ["N", 0.3333, 0.6667, 0.396], ["N", 0.3333, 0.1667, 0.396], ["N", 0.5, 0.5, 0.396], ["N", 0.6667, 0.8333, 0.396], ["N", 0.5, 0.0, 0.396], ["N", 0.6667, 0.3333, 0.396], ["N", 0.8333, 0.6667, 0.396], ["N", 0.8333, 0.1667, 0.396], ["Ga", 0.0, 0.5, 0.3565], ["Ga", 0.1667, 0.8333, 0.3565], ["Ga", 0.0, 0.0, 0.3565], ["Ga", 0.1667, 0.3333, 0.3565], ["Ga", 0.3333, 0.6667, 0.3565], ["Ga", 0.3333, 0.1667, 0.3565], ["Ga", 0.5, 0.5, 0.3565], ["Ga", 0.6667, 0.8333, 0.3565], ["Ga", 0.5, 0.0, 0.3565], ["Ga", 0.6667, 0.3333, 0.3565], ["Ga", 0.8333, 0.6667, 0.3565], ["Ga", 0.8333, 0.1667, 0.3565], ["N", 0.1667, 0.6667, 0.3436], ["N", 0.3333, 1.0, 0.3436], ["N", 0.1667, 0.1667, 0.3436], ["N", 0.3333, 0.5, 0.3436], ["N", 0.5, 0.8333, 0.3436], ["N", 0.5, 0.3333, 0.3436], ["N", 0.6667, 0.6667, 0.3436], ["N", 0.8333, 1.0, 0.3436], ["N", 0.6667, 0.1667, 0.3436], ["N", 0.8333, 0.5, 0.3436], ["N", 0.0, 0.8333, 0.3436], ["N", 1.0, 0.3333, 0.3436], ["H", 0.3333, 1.0, 0.323], ["H", 0.1667, 0.1667, 0.323], ["H", 0.3333, 0.5, 0.323], ["H", 0.5, 0.8333, 0.323], ["H", 0.6667, 0.6667, 0.323], ["H", 0.6667, 0.1667, 0.323], ["H", 0.8333, 0.5, 0.323], ["H", 0.0, 0.8333, 0.323], ["H", 1.0, 0.3333, 0.323], ["Ga", 0.9987, 0.5008, 0.0002], ["Ga", 0.1706, 0.8369, 0.9987], ["Ga", 0.0011, 0.0073, 1.0], ["Ga", 0.1666, 0.3321, 0.0014], ["Ga", 0.3315, 0.6669, 0.0011], ["Ga", 0.3355, 0.1701, 0.0001], ["Ga", 0.5002, 0.5004, 0.9981], ["Ga", 0.668, 0.8355, 0.9992], ["Ga", 0.5025, 0.0098, 0.9984], ["Ga", 0.672, 0.3446, 0.9977], ["Ga", 0.8468, 0.6708, 0.0009], ["Ga", 0.8338, 0.1697, 0.0061], ["N", 0.1655, 0.6683, 0.013], ["N", 0.337, 0.0056, 0.013], ["N", 0.1684, 0.1689, 0.0137], ["N", 0.3351, 0.5012, 0.0126], ["N", 0.5001, 0.8379, 0.0113], ["N", 0.5032, 0.3382, 0.0122], ["N", 0.6713, 0.6677, 0.0111], ["N", 0.8302, 0.0001, 0.0137], ["N", 0.6698, 0.1761, 0.013], ["N", 0.8363, 0.5004, 0.0144], ["N", 0.008, 0.8446, 0.0127], ["N", 0.0023, 0.3343, 0.0144], ["Ga", 0.1658, 0.6671, 0.0522], ["Ga", 0.3336, 0.0008, 0.052], ["Ga", 0.1671, 0.1666, 0.0526], ["Ga", 0.3342, 0.5001, 0.0522], ["Ga", 0.5001, 0.8347, 0.0516], ["Ga", 0.5008, 0.3343, 0.0516], ["Ga", 0.6672, 0.666, 0.0515], ["Ga", 0.833, 0.9987, 0.0531], ["Ga", 0.6654, 0.1685, 0.0526], ["Ga", 0.8332, 0.4991, 0.0527], ["Ga", 0.002, 0.8352, 0.0521], ["Ga", 0.0014, 0.3348, 0.0534], ["N", 0.0, 0.5, 0.0653], ["N", 0.1667, 0.8333, 0.0653], ["N", 0.0, 0.0, 0.0653], ["N", 0.1667, 0.3333, 0.0653], ["N", 0.3333, 0.6667, 0.0653], ["N", 0.3333, 0.1667, 0.0653], ["N", 0.5, 0.5, 0.0653], ["N", 0.6667, 0.8333, 0.0653], ["N", 0.5, 0.0, 0.0653], ["N", 0.6667, 0.3333, 0.0653], ["N", 0.8333, 0.6667, 0.0653], ["N", 0.8333, 0.1667, 0.0653], ["Ga", 0.0, 0.5, 0.1048], ["Ga", 0.1667, 0.8333, 0.1048], ["Ga", 0.0, 0.0, 0.1048], ["Ga", 0.1667, 0.3333, 0.1048], ["Ga", 0.3333, 0.6667, 0.1048], ["Ga", 0.3333, 0.1667, 0.1048], ["Ga", 0.5, 0.5, 0.1048], ["Ga", 0.6667, 0.8333, 0.1048], ["Ga", 0.5, 0.0, 0.1048], ["Ga", 0.6667, 0.3333, 0.1048], ["Ga", 0.8333, 0.6667, 0.1048], ["Ga", 0.8333, 0.1667, 0.1048], ["N", 0.1667, 0.6667, 0.1177], ["N", 0.3333, 1.0, 0.1177], ["N", 0.1667, 0.1667, 0.1177], ["N", 0.3333, 0.5, 0.1177], ["N", 0.5, 0.8333, 0.1177], ["N", 0.5, 0.3333, 0.1177], ["N", 0.6667, 0.6667, 0.1177], ["N", 0.8333, 1.0, 0.1177], ["N", 0.6667, 0.1667, 0.1177], ["N", 0.8333, 0.5, 0.1177], ["N", 0.0, 0.8333, 0.1177], ["N", 1.0, 0.3333, 0.1177], ["Ga", 0.1667, 0.6667, 0.1572], ["Ga", 0.3333, 1.0, 0.1572], ["Ga", 0.1667, 0.1667, 0.1572], ["Ga", 0.3333, 0.5, 0.1572], ["Ga", 0.5, 0.8333, 0.1572], ["Ga", 0.5, 0.3333, 0.1572], ["Ga", 0.6667, 0.6667, 0.1572], ["Ga", 0.8333, 1.0, 0.1572], ["Ga", 0.6667, 0.1667, 0.1572], ["Ga", 0.8333, 0.5, 0.1572], ["Ga", 0.0, 0.8333, 0.1572], ["Ga", 1.0, 0.3333, 0.1572], ["N", 0.0, 0.5, 0.1701], ["N", 0.1667, 0.8333, 0.1701], ["N", 0.0, 0.0, 0.1701], ["N", 0.1667, 0.3333, 0.1701], ["N", 0.3333, 0.6667, 0.1701], ["N", 0.3333, 0.1667, 0.1701], ["N", 0.5, 0.5, 0.1701], ["N", 0.6667, 0.8333, 0.1701], ["N", 0.5, 0.0, 0.1701], ["N", 0.6667, 0.3333, 0.1701], ["N", 0.8333, 0.6667, 0.1701], ["N", 0.8333, 0.1667, 0.1701], ["Ga", 0.0, 0.5, 0.2096], ["Ga", 0.1667, 0.8333, 0.2096], ["Ga", 0.0, 0.0, 0.2096], ["Ga", 0.1667, 0.3333, 0.2096], ["Ga", 0.3333, 0.6667, 0.2096], ["Ga", 0.3333, 0.1667, 0.2096], ["Ga", 0.5, 0.5, 0.2096], ["Ga", 0.6667, 0.8333, 0.2096], ["Ga", 0.5, 0.0, 0.2096], ["Ga", 0.6667, 0.3333, 0.2096], ["Ga", 0.8333, 0.6667, 0.2096], ["Ga", 0.8333, 0.1667, 0.2096], ["N", 0.1667, 0.6667, 0.2225], ["N", 0.3333, 1.0, 0.2225], ["N", 0.1667, 0.1667, 0.2225], ["N", 0.3333, 0.5, 0.2225], ["N", 0.5, 0.8333, 0.2225], ["N", 0.5, 0.3333, 0.2225], ["N", 0.6667, 0.6667, 0.2225], ["N", 0.8333, 1.0, 0.2225], ["N", 0.6667, 0.1667, 0.2225], ["N", 0.8333, 0.5, 0.2225], ["N", 0.0, 0.8333, 0.2225], ["N", 1.0, 0.3333, 0.2225], ["H", 0.3333, 1.0, 0.2431], ["H", 0.1667, 0.1667, 0.2431], ["H", 0.3333, 0.5, 0.2431], ["H", 0.5, 0.8333, 0.2431], ["H", 0.6667, 0.6667, 0.2431], ["H", 0.6667, 0.1667, 0.2431], ["H", 0.8333, 0.5, 0.2431], ["H", 0.0, 0.8333, 0.2431], ["H", 1.0, 0.3333, 0.2431], ["Ge", 0.2089, 0.3387, 0.6694], ["O", 0.1287, 0.3126, 0.6044], ["Ge", 0.1568, 0.7052, 0.8421], ["O", 0.3597, 0.7794, 0.749], ["O", 0.0549, 0.9334, 0.6807], ["Ge", 0.4502, 0.6254, 0.6192], ["O", 0.6144, 0.77, 0.6092], ["Ge", 0.4443, 0.9287, 0.8177], ["O", 0.3435, 0.1474, 0.6966], ["O", 0.1153, 0.6457, 0.8752], ["O", 0.5599, 0.0865, 0.9648], ["Ge", 0.9411, 0.5282, 0.885], ["O", 0.2955, 0.3767, 0.701], ["O", 0.247, 0.8728, 0.9645], ["O", 0.2098, 0.5051, 0.7589], ["Ge", 0.6374, 0.2289, 0.825], ["O", 0.2329, 0.8649, 0.7085], ["O", 0.4968, 0.3545, 0.7351], ["O", 0.303, 0.9792, 0.653], ["O", 0.2028, 0.1688, 0.7432], ["O", 0.2254, 0.45, 0.9198], ["O", 0.2927, 0.2719, 0.6492], ["Ge", 0.0413, 0.367, 0.7602], ["O", 0.8108, 0.0724, 0.8775], ["Ge", 0.8327, 0.2058, 0.8995], ["O", 0.7865, 0.2064, 0.8288], ["O", 0.783, 0.3202, 0.6953], ["O", 0.1764, 0.8578, 0.6015], ["Ge", 0.23, 0.9792, 0.6846], ["O", 0.8092, 0.0811, 0.6997], ["Ge", 0.7842, 0.8221, 0.6246], ["Ge", 0.7491, 0.5473, 0.8366], ["Ge", 0.3954, 0.4885, 0.9261], ["O", 0.9413, 0.2194, 0.9266], ["O", 0.354, 0.1719, 0.6051], ["O", 0.5752, 0.3931, 0.6423], ["Ge", 0.3291, 0.1932, 0.9304], ["O", 0.6675, 0.1605, 0.9114], ["O", 0.0935, 0.0234, 0.6271], ["Ge", 0.1387, 0.4918, 0.946], ["O", 0.8564, 0.593, 0.8647], ["O", 0.0669, 0.5599, 0.8206], ["O", 0.5108, 0.073, 0.8402], ["O", 0.066, 0.7434, 0.778], ["Ge", 0.0616, 0.3976, 0.6241], ["Ge", 0.8189, 0.222, 0.7178], ["O", 0.6488, 0.837, 0.7324], ["O", 0.3918, 0.0902, 0.9178], ["O", 0.6847, 0.3016, 0.6023], ["O", 0.7694, 0.0956, 0.6001], ["O", 0.1428, 0.6345, 0.9264], ["O", 0.7521, 0.6572, 0.9307], ["O", 0.7737, 0.688, 0.6446], ["O", 0.0213, 0.5016, 0.6041], ["O", 0.8693, 0.4983, 0.9172], ["Ge", 0.3836, 0.9143, 0.7274], ["O", 0.056, 0.1818, 0.675], ["O", 0.4372, 0.8749, 0.925], ["O", 0.1569, 0.1426, 0.9202], ["O", 0.1072, 0.0208, 0.7933], ["Ge", 0.3493, 0.6226, 0.7393], ["O", 0.3295, 0.2095, 0.9649], ["O", 0.9942, 0.3209, 0.7267], ["Ge", 0.4986, 0.6443, 0.684], ["O", 0.7465, 0.6515, 0.7459], ["Ge", 0.0157, 0.0306, 0.6576], ["Ge", 0.2374, 0.998, 0.6224], ["O", 0.4845, 0.0071, 0.6028], ["O", 0.6109, 0.2476, 0.7907], ["O", 0.4285, 0.3596, 0.9152], ["Ge", 0.6311, 0.6982, 0.9425], ["O", 0.4339, 0.0623, 0.7476], ["O", 0.1, 0.824, 0.8328], ["O", 0.1808, 0.4619, 0.6527], ["O", 0.4906, 0.539, 0.9603], ["O", 0.8669, 0.9783, 0.829], ["O", 0.6347, 0.3671, 0.8414], ["O", 0.8455, 0.4837, 0.6506], ["O", 0.5897, 0.5714, 0.6983], ["O", 0.6721, 0.8404, 0.9622], ["O", 0.0293, 0.2226, 0.7778], ["O", 0.9728, 0.038, 0.965], ["O", 0.5214, 0.971, 0.7046], ["Ge", 0.3317, 0.2588, 0.7195], ["O", 0.1483, 0.3322, 0.9637], ["Ge", 0.7605, 0.814, 0.7545], ["O", 0.6426, 0.1593, 0.6495], ["O", 0.9887, 0.4494, 0.9647], ["Ge", 0.5799, 0.5366, 0.733], ["Ge", 0.6482, 0.1362, 0.6145], ["O", 0.3357, 0.7742, 0.8355], ["Ge", 0.1493, 0.8915, 0.7997], ["O", 0.9099, 0.3572, 0.8797], ["Ge", 0.055, 0.1745, 0.9428], ["Ge", 0.7722, 0.0548, 0.8432], ["Ge", 0.6526, 0.9286, 0.7031], ["Ge", 0.9764, 0.5762, 0.7931], ["O", 0.7389, 0.5613, 0.5974], ["O", 0.2981, 0.6412, 0.9635], ["O", 0.6843, 0.4087, 0.9628], ["O", 0.449, 0.57, 0.6519], ["Ge", 0.421, 0.33, 0.6254], ["O", 0.6124, 0.889, 0.8355], ["O", 0.9164, 0.281, 0.6435], ["O", 0.5651, 0.9756, 0.7901], ["O", 0.863, 0.8582, 0.593], ["O", 0.4447, 0.4707, 0.6031], ["O", 0.9312, 0.6731, 0.9687], ["Ge", 0.5789, 0.1106, 0.7687], ["Ge", 0.7417, 0.525, 0.6311], ["Ge", 0.2816, 0.7739, 0.9423], ["O", 0.4701, 0.5786, 0.7513], ["O", 0.6792, 0.66, 0.8371], ["Ge", 0.7947, 0.3114, 0.6601], ["O", 0.7266, 0.1616, 0.7481], ["O", 0.9365, 0.4322, 0.7728], ["Ge", 0.8156, 0.5521, 0.9453], ["O", 0.8436, 0.9614, 0.647], ["O", 0.3254, 0.6465, 0.6037], ["O", 0.3643, 0.6426, 0.7036], ["O", 0.6131, 0.8178, 0.6755], ["O", 0.3279, 0.9625, 0.7981], ["Ge", 0.0664, 0.0943, 0.7662], ["O", 0.6926, 0.7894, 0.7869], ["Ge", 0.7142, 0.8157, 0.8212], ["O", 0.9259, 0.9562, 0.7493], ["O", 0.8204, 0.5635, 0.8045], ["O", 0.514, 0.6583, 0.9153], ["Ge", 0.5207, 0.0575, 0.9308]]}, "definitions": "The barrier for holes is the channel's valence edge less the insulator's, and that for electrons is the insulator's conduction edge less the channel's. By our own rule, the glass's valence edge passes over one filled level for every 20 anions, which in oxides usually puts it 0.2 to 0.7 eV under the highest, and with nitrogen can put it further. Its conduction edge passes over up to as many empty levels that are spread over fewer than ten atoms.", "run_times": ["r²SCAN and HSE06 on the channel's crystal (4 atoms): 11 s on 16 vCPUs (Intel Xeon).", "melt, quench and vibrations of the glass with PET-MAD, 6 runs (114 atoms): 2,234 to 2,953 s each on 4 vCPUs (AMD EPYC).", "r²SCAN relaxation of the glass in the DFT code, 6 runs (114 atoms): 148 to 634 s each on 16 vCPUs (AMD EPYC, Intel Xeon).", "levels of the glass in the DFT code, once with HSE06 and twice with dielectric-dependent PBE0, 6 runs (114 atoms): 408 to 4,064 s each on 16 vCPUs (AMD EPYC, Intel Xeon).", "melt and quench of the insulator on the channel with PET-MAD, 10 runs (297 atoms): 1,083 to 3,598 s each on 16 vCPUs (AMD EPYC).", "r²SCAN relaxation of the stack in the DFT code, 10 runs (387 atoms): 411 to 898 s each on 16 vCPUs (AMD EPYC, Intel Xeon)."]}